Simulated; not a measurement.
{"formula": "MgCu4Sn", "space_group": "F-43m", "property": "surface energy and work function", "of": {"face": "(1 1 0)", "termination": "half a plane of Cu, with MgCu2Sn at 1.23 Å beneath it as cut"}, "method": {"name": "r²SCAN on a slab", "program": "dft", "known_error": "In our r²SCAN tests, work functions were 0.2 eV too low on average and up to 0.7 (37 faces of 16 crystals), and five elements' mean surface energies within 21% of measurement; compounds' are untested."}, "notes": ["The surface stress is rough: in our test on one face of a metal, it went from 0.8 to 1.9 N/m with the mesh and the thickness.", "The cut leaves half of one plane on each side, and a face that ends in a whole plane can have very different values.", "The cut breaks 23.2 Cu–Sn (2.90 Å), 17.4 Cu–Cu (2.48 Å), 17.4 Mg–Cu (2.90 Å) and 5.8 Mg–Sn (3.03 Å) bonds per nm², for the two new faces together.", "The slab is bare and stoichiometric. A learned potential (PET-OMat) chose its cut and starting positions, from which r²SCAN relaxed it. A reconstruction may have been missed, and no other thickness was tried.", "The values leave out spin–orbit coupling."], "structure": {"cell": {"a": 6.989}, "sites": [["Mg", "4a", 0, 0, 0], ["Cu", "16e", 0.6255, 0.6255, 0.6255], ["Sn", "4c", 0.25, 0.25, 0.25]], "relaxed_in": "r²SCAN", "starting_structure": "a calculated one from the Materials Project", "slab": {"atoms": 30, "thickness_A": 12.4, "surface_cell": {"a": 4.94, "b": 6.99, "gamma": 90.0}}}, "values": {"surface_energy_J_per_m2": 1.39, "work_function_eV": 4.22, "tensile_surface_stress_averaged_over_directions_N_per_m": 0.9, "outer_atoms_move_out_from_slab_middle_A": {"Cu": -0.29}}, "ground_state": {"method": "r²SCAN", "program": "dft", "energy_above_hull_meV_per_atom": 0, "magnetic_order": "none"}, "notes_on_the_results": {"notes": ["Another cut of this face gives 1.42 J/m², as the mean of its two sides."]}, "run_times": {"this_property": ["The learned potential PET-OMat, first guess at the structure, which DFT may not use (6 atoms): 11 s on 4 vCPUs (AMD EPYC).", "The learned potential PET-OMat, screening and relaxations of candidate slabs, 3 runs (at most 112 atoms): from 46 s (1 face) to 2.6 min (7 faces) on 16 vCPUs (AMD EPYC), summing to 4.2 min.", "r²SCAN relaxation in a fixed cell, 6 runs (cell with vacuum): from 21 s (24 atoms, 64 k-points, 4 steps) to 2.0 min (48 atoms, 40 k-points, 5 steps) on 16 vCPUs (AMD EPYC), summing to 6.2 min.", "r²SCAN single point, 8 runs: from 23 s (24 atoms, 121 k-points, cell with vacuum) to 1.8 min (48 atoms, 77 k-points, cell with vacuum) on 16 vCPUs (AMD EPYC), summing to 8.1 min.", "r²SCAN single point, 3 runs (6 atoms): from 55 s (2,057 k-points) to 1.8 min (2,376 k-points) on 4 vCPUs (AMD EPYC), summing to 3.7 min.", "Together these used 5.2 vCPU-hours.", "These runs were for 6 cuts of its faces together."]}}